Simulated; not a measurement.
{"formula": "Sc6Co2Ag", "space_group": "Immm", "property": "orbital make-up of the electronic states", "method": {"name": "r²SCAN, with Löwdin's projections of the states", "program": "our DFT code", "known_error": "In our tests on 61 crystals, our DFT code and VASP agreed within 0.05 eV on a centre and 1 point on a share nine times in ten, but another choice of orbitals often changes a share by 10 to 60% of itself, and typically moves a centre by 0.1 eV, or by 0.3 for an early metal's d and 0.7 for a metal's p."}, "notes": ["Our DFT code projects the states on free atoms' orbitals, made orthogonal by Löwdin's method, and our own script averages over energy, so counts and shares are approximate.", "A shell's centre is the mean energy of the middle 80% of its filled states, over all its element's atoms, and its marks are the means around their 10% and 90% points. Its count includes its share of the bonds, so a formally empty shell has one too.", "Energies are from the Fermi level, and states are counted down to −12 eV, or −17 for Sc 3d. A shell may have gaps between its marks, so its centre is a mean and needn't be a level. Weight in a distant band can pull a mark far out, and the centre too.", "Densities of states are of both spins, and are converged to about 5%, except beside narrow peaks and in dips. Those at the Fermi level are averaged over about 0.1 eV, so beside a steep edge they take in its tail.", "The rest of the states lies in shells that aren't named, such as most elements' outer s, or in no orbital, as between the atoms. Most metals' empty p shells aren't projected on, so their neighbours' counts and shares take in part of that weight.", "The d shell of Sc is wide enough to take in part of the neighbours' states, so its weight in the filled states and at the Fermi level can be too high.", "The remaining notes are on the crystal's structure and ground state.", "r²SCAN puts the magnetic metals Cr, Fe and Co too low in energy beside many of their compounds, so one that has been made can seem unstable, most of all where that element is among its competing phases.", "r²SCAN can give a metal moments that are too large, or that the real one lacks, and can choose the wrong order."], "caution": "The crystal's structure or ground state is in some doubt; see the notes after the results.", "values": {"filled_shells": {"Sc 3d": {"electrons_per_atom": 1.9, "centre_eV": -1.36, "lower_mark_eV": -3.3, "upper_mark_eV": -0.2}, "Co 3d": {"electrons_per_atom": 8.0, "centre_eV": -1.81, "lower_mark_eV": -2.8, "upper_mark_eV": -0.8}, "Ag 4d": {"electrons_per_atom": 9.7, "centre_eV": -5.3, "lower_mark_eV": -5.6, "upper_mark_eV": -4.9}}, "states_at_the_fermi_level_per_eV_per_atom": 1.07, "mean_states_per_eV_per_atom_in_ranges_from_the_fermi_level": {"−1.5 to 0 eV": 1.02, "−0.3 to 0 eV": 1.05, "0 to 0.3 eV": 1.04, "0 to 1.5 eV": 1.21}, "shares_at_the_fermi_level_percent": {"Sc 3d": 67, "Co 3d": 12, "Ag 4d": 1, "the rest": 20}, "states_at_the_fermi_level_per_eV_per_atom_of_its_element": {"Sc 3d": 1.06, "Co 3d": 0.59, "Ag 4d": 0.067}}, "structure": {"cell": {"a": 8.689, "b": 8.881, "c": 9.193}, "sites": [["Sc", "8l", 0, 0.2981, 0.2407], ["Sc", "8m", 0.1904, 0, 0.1729], ["Sc", "8n", 0.2822, 0.3162, 0], ["Co", "4g", 0, 0.1605, 0], ["Co", "4i", 0, 0, 0.3809], ["Ag", "2b", 0, 0.5, 0.5], ["Ag", "2d", 0.5, 0, 0.5]], "relaxed_in": "r²SCAN", "starting_structure": "a calculated one from the Alexandria database"}, "ground_state": {"method": "r²SCAN", "program": "our DFT code", "energy_above_hull_meV_per_atom": 46, "magnetic_order": "antiferromagnetic", "kind_of_order_is_decided_in_this_method": false}, "notes_on_the_results": {"notes": ["Within 1.5 eV of the Fermi level the density of states, per eV and atom and averaged over about 0.1 eV, is highest (1.87) at +1.30 eV. Within 1.5 eV of the Fermi level it is lowest (0.60) at +0.60 eV.", "The remaining notes are on the crystal's structure and ground state.", "The magnetic order is undecided, since the lowest states are too close to rank with confidence."]}, "run_times": {"this_property": ["Our DFT code, r²SCAN single point with density of states, 2 runs (36 atoms, 448-point k-mesh for the density of states, spin-polarised): 34 min (4×4×4 k-mesh) and 44 min (6×6×6 k-mesh) on 32 vCPUs (Intel Xeon)."]}}